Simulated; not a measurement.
{"formula": "Sr3BiN", "space_group": "Pm-3m", "property": "Seebeck coefficient against doping and temperature", "of": {"carriers": "holes"}, "method": {"name": "Boltzmann equation at a constant relaxation time, on HSE06's bands with spin–orbit coupling, as our own script fitted them to its levels and r²SCAN's", "program": "The DFT code and BoltzTraP2 26.3.1", "known_error": "In our tests on 16 doped crystals with gaps under 1 eV in r²SCAN, it missed 66 measured coefficients by 20 μV/K in the median, and nine in ten by under 70."}, "notes": ["BoltzTraP2 interpolated the bands from 58 k-points that symmetry leaves distinct, and misses further points near the edges by about 1 meV.", "The undoped values hang on the gap, and the coefficient above all on the assumption that electrons and holes have the same relaxation time. At 300 and 600 K they hold only for a perfect crystal, since a real one's defects can outnumber so few carriers. At 300 K the coefficient can be tens of μV/K off, since the sums count no state over 18 kT from the Fermi level.", "Each mass is that of one parabolic band with as many holes and the same conductivity or Seebeck coefficient. Those are of the holes alone, and count the undoped crystal's own among them.", "While one sign of carrier conducts, the coefficient depends on how the relaxation time changes with energy, and not on its length. The second set of values has scattering in proportion to the density of states, which in doped crystals missed measurements by more, nearly always falling short, and sometimes had the wrong sign.", "The highest power factor is sought among the dopings of 10¹⁷ to 10²¹ per cm³ that give the coefficient the carriers' own sign, and leave the Fermi level within 0.5 eV of the gap.", "Doping only moves the Fermi level in the static crystal's bands, which is crude at 10²¹ per cm³. Phonon drag and polarons are left out, and whether the crystal can be so doped or so heated isn't calculated.", "The remaining notes are on the crystal's structure and ground state.", "The ground state's two gaps alone don't show whether spin–orbit coupling has inverted the bands.", "Without spin–orbit coupling, the gap in r²SCAN+rVV10 of a compound of Pb, Bi or Po can be far wider than the real one, as it is in PbTe and Bi₂Te₃.", "With spin–orbit coupling a gap in r²SCAN+rVV10 is usually too narrow, unless the bands are inverted, so it needn't be nearer the real one than the gap without."], "caution": "Some of these results are doubtful; see the notes after them.", "structure": {"cell": {"a": 5.199}, "sites": [["Sr", "3c", 0, 0.5, 0.5], ["Bi", "1a", 0, 0, 0], ["N", "1b", 0.5, 0.5, 0.5]], "relaxed_in": "r²SCAN+rVV10", "starting_structure": "a calculated one from the Materials Project"}, "values": {"net_doping_per_cm3": [1e+18, 1e+19, 1e+20, 1e+21], "seebeck_coefficient_microvolt_per_K": {"300 K": [318, 141, 43, null], "600 K": [411, 225, 87, null], "900 K": [251, 281, 128, null]}, "seebeck_coefficient_with_scattering_by_density_of_states_microvolt_per_K": {"300 K": [259, 91, 5, null], "600 K": [347, 160, 24, null], "900 K": [292, 208, 51, null]}, "conductivity_over_relaxation_time_1e18_per_ohm_m_s": {"300 K": [0.16, 1.5, 9.7, null], "600 K": [0.13, 1.3, 9.1, null], "900 K": [0.2, 1.1, 8.3, null]}, "undoped_seebeck_coefficient_microvolt_per_K": {"300 K": 264, "600 K": 116, "900 K": 52}, "undoped_seebeck_coefficient_with_scattering_by_density_of_states_microvolt_per_K": {"300 K": 629, "600 K": 330, "900 K": 211}, "undoped_conductivity_over_relaxation_time_1e18_per_ohm_m_s": {"300 K": 1.8e-05, "600 K": 0.013, "900 K": 0.16}, "undoped_carriers_of_each_sign_per_cm3": {"300 K": 69000000000000.0, "600 K": 6.2e+16, "900 K": 8.2e+17}, "fermi_level_below_the_valence_band_top_eV": {"300 K": [-0.03, 0.05, 0.23, null], "600 K": [-0.12, 0.01, 0.22, null], "900 K": [-0.21, -0.06, 0.19, null]}, "conductivity_mass_in_electron_masses": {"300 K": [0.18, 0.19, 0.29, null], "600 K": [0.21, 0.22, 0.31, null], "900 K": [0.26, 0.26, 0.34, null]}, "seebeck_mass_in_electron_masses": {"300 K": [0.25, 0.26, 0.31, null], "600 K": [0.27, 0.28, 0.33, null], "900 K": [0.3, 0.3, 0.35, null]}, "highest_power_factor_over_relaxation_time_1e10_W_per_m_K2_s": {"300 K": 3.0, "600 K": 7.5, "900 K": 14}, "doping_at_that_power_factor_per_cm3": {"300 K": 1e+19, "600 K": 3e+19, "900 K": 1e+20}, "seebeck_coefficient_at_that_power_factor_microvolt_per_K": {"300 K": 139, "600 K": 145, "900 K": 128}, "gap_of_these_bands_eV": 0.58}, "ground_state": {"method": "r²SCAN+rVV10", "program": "dft", "energy_above_hull_meV_per_atom": 0, "magnetic_order": "none"}, "notes_on_the_results": {"notes": ["The bands are r²SCAN's, corrected by a fit to HSE06's own levels at 49 k-points. Near the edges the fit misses a point that is left out of it by about 2 meV, on average.", "The bands have a gap of 0.58 eV, against a gap of 0.36 eV in r²SCAN with spin–orbit coupling.", "Within 0.3 eV of their top, the valence bands have maxima at Γ (one valley, shared by 2 bands).", "The undoped crystal's own electrons and holes change the coefficient by 10 μV/K or more up to 10¹⁸ per cm³ at 900 K, and the second set's often at heavier doping and lower temperature too. Those values hang on the gap, and on giving electrons and holes the same relaxation time.", "A null Seebeck coefficient at one doping is where the Fermi level would lie over 0.5 eV beyond the gap, which wasn't calculated.", "The remaining notes are on the crystal's structure and ground state.", "Learned potentials relaxed some other structures of this formula and put them higher, and DFT didn't calculate them, so one may still be lower."]}, "run_times": {"this_property": ["r²SCAN single point, 2 runs (5 atoms): 5 s (54 k-points) and 6 s (256 k-points) on 4 vCPUs (AMD EPYC).", "r²SCAN single point with band energies, 2 runs (5 atoms, 256 k-points): 5 s (bands at 2 k-points) and 10 s (bands at 44 k-points) on 4 vCPUs (AMD EPYC).", "r²SCAN+SOC single point with band energies, 5 runs (5 atoms, 128 k-points): from 11 s (bands at 11 k-points) to 19 s (bands at 35 k-points) on 4 vCPUs (AMD EPYC), summing to 73 s.", "Gaussian-process model of a hybrid's correction to the bands, 3 runs: 1 s each on 4 vCPUs (AMD EPYC), summing to 3 s.", "HSE06+SOC single point with band energies, 2 runs (5 atoms, 54 k-points, light settings): 63 s (bands at 13 k-points) and 85 s (bands at 28 k-points) on 16 vCPUs (AMD EPYC).", "BoltzTraP2, band interpolation and Boltzmann transport (5 atoms, 8 bands, 58 irreducible k-points): 5 s on 4 vCPUs (AMD EPYC).", "BoltzTraP2, band interpolation and search for valleys (5 atoms, 8 bands, 58 irreducible k-points): 5 s on 4 vCPUs (AMD EPYC).", "Together these used 47 vCPU-minutes."]}}